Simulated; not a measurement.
{"formula": "Ag2MgTiS4", "space_group": "I-4", "property": "refractive index and optical absorption", "method": {"name": "r²SCAN by independent particles, moved to HSE06's gap, without excitons, local fields, phonons or spin–orbit coupling", "program": "dft", "known_error": "In our tests on 54 crystals with direct gaps over 1.2 eV, it missed the refractive index measured below the gap by 3% on average, while Abbe numbers were about a quarter too high, and absorption near the edge was often only half the measured."}, "notes": ["The onsets share the error of HSE06's gap. In our tests on nine compounds of Cu with an early transition metal, HSE06 was usually too wide, by 0.3 eV on average, and in two such oxides of Ag it was within 0.25.", "Coordinates of k are in the reciprocal axes of the conventional cell.", "The remaining notes are on the crystal's structure and ground state.", "r²SCAN puts Cu's and Ag's filled d levels too high, so such a compound's gap is typically 0.6 to 1.1 eV too narrow, and can close."], "caution": "Some of these results are doubtful; see the notes after them.", "values": {"refractive_index_at_long_wavelengths": 2.49, "electronic_permittivity": 6.22, "refractive_index_at_589_nm": 2.77, "refractive_index_at_589_nm_by_polarisation": {"across c": 2.8, "along c": 2.71}, "birefringence_at_long_wavelengths": 0.065, "birefringence_at_589_nm": 0.087, "abbe_number": null, "onset_of_direct_absorption_at_1_per_μm_eV": 2.77, "onset_above_band_gap_eV": 0.39, "onset_of_direct_absorption_at_10_per_μm_eV": 2.89, "direct_absorption_at_589_nm_per_μm": 0, "efficiency_of_an_ideal_solar_cell_0.5_μm_thick_by_direct_absorption_percent": 6.2}, "structure": {"cell": {"a": 5.747, "c": 10.998}, "sites": [["Ag", "2a", 0, 0, 0], ["Ag", "2c", 0, 0.5, 0.25], ["Mg", "2b", 0, 0, 0.5], ["Ti", "2d", 0, 0.5, 0.75], ["S", "8g", 0.2212, 0.2632, 0.6307]], "relaxed_in": "r²SCAN", "starting_structure": "a calculated one from the Alexandria database"}, "ground_state": {"method": "r²SCAN", "program": "dft", "energy_above_hull_meV_per_atom": 27, "magnetic_order": "none"}, "notes_on_the_results": {"notes": ["Every transition is moved up by 0.81 eV, which makes the least direct gap 2.77 eV, as in HSE06. The band gap in HSE06 is 2.38 eV, and without phonons nothing is absorbed between the two.", "The transition across r²SCAN's least direct gap, at a point near k = (0.58, 0.01, 0), is weak: its Kane energy 2|p|²/m is 0.27 eV, as a mean over polarisations (0.01 across c and 0.79 along c). The first transition at that point whose mean Kane energy is 1 eV or more lies 1.89 eV higher.", "The polarisations' onsets lie close together: their spread, from where one reaches 1 per μm to where all do, is 0.04 eV.", "Up to 10 eV, the mean ε₂, smoothed by 0.1 eV, has peaks of 7.7 at 3.2 eV, 8.9 at 3.9 eV, 4.6 at 6.0 eV and 5.3 at 7.6 eV.", "The mean index rises by 0.3378 from 656 to 486 nm, for an Abbe number of 5.2, which doesn't count, since with phonons the crystal would absorb some of that light across its indirect gap.", "Sunlight (AM1.5G) offers 7.8 mA/cm² above the band gap of 2.38 eV, of which a film 500 nm thick on a mirror, with no reflection at its front, absorbs 3.3 by direct transitions. With only the radiative loss of a perfect absorber with that gap, a film's efficiency would be 6.2%. With so indirect a gap a real film also absorbs with a phonon's help, as silicon does, and could be far more efficient."]}, "run_times": {"this_property": ["HSE06 single point with band energies (8 atoms, 4×4×4 k-mesh, bands at 2 k-points): 26 s on 16 vCPUs (AMD EPYC).", "r²SCAN single point with independent-particle optics, 2 runs (8 atoms, 5×5×5 k-mesh): 15 s (1 k-point for the optics, 20 empty bands) and 1.9 min (40 empty bands, k·p interpolation between the k-points) on 4 vCPUs (AMD EPYC).", "Together these used 16 vCPU-minutes."]}}